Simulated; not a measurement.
{"formula": "AlW2MoO8", "space_group": "P2/c", "property": "relaxed structure and formation energy", "method": {"name": "r²SCAN+U (U = 3 eV on W and 2.7 eV on Mo)", "program": "dft", "known_error": "On oxides and halides with a U in our tests, it missed measured formation enthalpies by 0.03 eV per atom and volumes by 1% on average. Its competing phases and elements may have used any of our builds. Put on one zero, their energies agreed within 0.13 meV per atom in nine of ten, but about one magnetic run in fifty ended in another state."}, "notes": ["The values with spin–orbit coupling rest on a further run, with no atom moved and the spins started along c. All the others leave it out.", "The hull is built from a list of measured and predicted phases of these elements, in the same method. Most of those were relaxed by a learned potential and then loosely by DFT, which in a few left the potential's cell as it was.", "The energies of the metals with a U, and of O₂, F₂ and Cl₂, each have a shift that is fitted to measured formation enthalpies.", "A label such as O1 counts that element's sites, in the structure's order.", "The formation energy is relative to fcc Al, W's fitted energy, Mo's fitted energy and O₂'s fitted energy.", "Its gap is called direct or indirect in the zone of the magnetic cell, which is twice as large as the crystal's primitive cell and folds its bands.", "The formation energy isn't corrected for spin–orbit coupling.", "The gap in r²SCAN+U may be too narrow, but a U on Mo or W can also open a gap in a crystal that is really a metal.", "The magnetic orders were compared without spin–orbit coupling, which is strong on W, and can change which is lowest.", "r²SCAN+U can choose the wrong magnetic order, or give one to a crystal that really has none."], "caution": "Some of these results are doubtful; see the notes after them.", "structure": {"cell": {"a": 5.115, "b": 5.579, "c": 10.339, "beta": 118.26}, "sites": [["Al", "2e", 0, 0.166, 0.25], ["W", "4g", 0.2576, 0.3404, 0.0026], ["Mo", "2f", 0.5, 0.8625, 0.25], ["O", "4g", 0.1916, 0.3867, 0.6066], ["O", "4g", 0.1984, 0.1351, 0.1392], ["O", "4g", 0.2546, 0.1167, 0.8688], ["O", "4g", 0.3023, 0.3773, 0.3807]], "relaxed_in": "r²SCAN+U (U = 3 eV on W and 2.7 eV on Mo)", "before_relaxation": {"source": "a calculated one from the Alexandria database", "space_group": "P2/c", "cell": {"a": 5.205, "b": 5.694, "c": 10.491, "beta": 118.16}, "sites": [["Al", "2e", 0, 0.1649, 0.25], ["W", "4g", 0.2522, 0.3405, 0.001], ["Mo", "2f", 0.5, 0.8624, 0.25], ["O", "4g", 0.1922, 0.3912, 0.6099], ["O", "4g", 0.1977, 0.1337, 0.1396], ["O", "4g", 0.2548, 0.1125, 0.8682], ["O", "4g", 0.3055, 0.3786, 0.3835]]}}, "values": {"formation_energy_eV_per_atom": -2.325, "energy_above_hull_meV_per_atom": 66, "band_gap_eV": 1.8, "gap_is_direct": false, "least_direct_gap_eV": 1.85, "density_g_per_cm3": 7.91, "volume_Å3_per_atom": 10.83, "magnetic_order": "antiferromagnetic", "kind_of_order_is_decided_in_this_method": true, "net_moment_μB_per_formula_unit": 0.0, "band_gap_with_spin_orbit_eV": 1.78, "dimensions_of_bonding": 3, "is_polar": false, "nearest_neighbours_Å": {"Al–O": 1.86, "W–O": 1.86, "Mo–O": 2.08}, "neighbours": {"Al": "6 O (2 at 1.86, 2 at 1.90 and 2 at 2.04 Å) [AlO₆ octahedron, angles 79 to 104°]", "W": "6 O at 1.86 to 2.10 Å [WO₆ octahedron, uneven bonds, angles 76 to 101°]", "Mo": "6 O (2 at 2.08, 2 at 2.10 and 2 at 2.13 Å) [MoO₆ octahedron, angles 78 to 97°]", "O1": "2 W at 1.98 and 2.04 Å and 1 Mo at 2.10 Å", "O2 and O3": "1 Al at 1.86 to 2.04 Å, 1 W at 1.86 to 1.95 Å and 1 Mo at 2.08 to 2.13 Å", "O4": "1 Al at 1.90 Å and 2 W at 2.00 and 2.10 Å"}, "shortest_distances_of_other_pairs_Å": {"Al–Mo": 3.07, "W–W": 3.07, "W–Mo": 3.49, "Al–W": 3.52}, "lowest_mixture_of_other_formulas": [{"formula": "AlWO4", "space_group": "C2/m", "share_of_atoms": 0.5, "formation_energy_eV_per_atom": -2.673, "structure_is_from": "the Materials Project"}, {"formula": "WMoO4", "space_group": "Cmmm", "share_of_atoms": 0.5, "formation_energy_eV_per_atom": -2.111, "structure_is_by_analogy": true}], "energy_above_that_mixture_meV_per_atom": 66}, "notes_on_the_results": {"notes": ["DFT reaches this structure both by itself and after a learned potential has taken the relaxation's first steps. No distortion of lower symmetry was looked for, except any that an order of spins or orbitals brings, so the crystal may be unstable against one.", "Through its 6 O, Al shares edges with 2 Mo, and corners with 8 W. Through its 6 O, W shares edges with 2 W, and corners with 4 Al and 4 Mo. Through its 6 O, Mo shares edges with 2 Al, and corners with 8 W.", "Another structure of this formula, one from the Materials Project in space group Pc, lies 38 meV per atom above the crystal.", "Occupations of the d shells' natural orbitals, out of 1 for each spin, with U = 2.7 eV on Mo and 3 eV on W: W, majority 0.97, 0.38, 0.34, 0.30, 0.27 and minority 0.36, 0.34, 0.29, 0.25, 0.19; Mo, majority 0.97 × 3, 0.29, 0.28 and minority 0.26, 0.24, 0.12, 0.09 × 2.", "The electrons with a U may settle in several states, and this is the lowest that a search found in this cell.", "A U works against bonds between atoms of Mo or W, and favours moments in their place. In our tests the U stretched the Mo–Mo pairs of four halides 0.6 to 0.7 Å beyond their measured lengths, which r²SCAN alone missed by 0.2 to 0.3. It stretched two other crystals' by 0.2, and left several as they were. In this crystal, atoms of Mo or W have moments, and their polyhedra share edges or faces. Not all such neighbours really bond. But if these do, their moments, their couplings and the gap may be false, and a form with shorter bonds may be more stable. An oxide may also seem much more stable than it is: of 36 with such moments, the U lowered the energy above the hull in 28, and by over 100 meV per atom in 11."]}, "run_times": {"relaxation_and_ground_state": ["The learned potential PET-MAD, first guess at the structure, which DFT may not use (24 atoms): 19 s on 4 vCPUs (Intel Xeon).", "r²SCAN+U single point, 10 runs (24 atoms, 36 k-points): from 18 s (light settings) to 46 s (spin-polarised) on 4 vCPUs (AMD EPYC), summing to 5.1 min.", "r²SCAN+U single point, 23 runs (spin-polarised): from 12 s (48 atoms, 12 k-points, light settings) to 96 s (48 atoms, 84 k-points) on 16 vCPUs (AMD EPYC), summing to 15 min.", "r²SCAN+U search for the lowest filling of the orbitals, 4 runs (spin-polarised, light settings): from 1.7 min (48 atoms, 6 k-points) to 5.7 min (24 atoms, 12 k-points) on 4 vCPUs, summing to 13 min.", "r²SCAN+U relaxation, 11 runs (spin-polarised): from 20 s (24 atoms, 36 k-points, 8 steps) to 5.0 min (48 atoms, 24 k-points, 7 steps) on 16 vCPUs (AMD EPYC), summing to 17 min.", "r²SCAN+U single point, 5 runs (24 atoms, spin-polarised, light settings): from 64 s (36 k-points) to 96 s (40 k-points) on 4 vCPUs, summing to 6.2 min.", "r²SCAN+U single point, 15 runs (spin-polarised): from 27 s (24 atoms, 36 k-points, light settings) to 5.6 min (48 atoms, 18 k-points, light settings) on 16 vCPUs (AMD EPYC), summing to 19 min.", "r²SCAN+U single point with band energies, 3 runs (48 atoms, spin-polarised): from 23 s (16 k-points, bands at 14 k-points) to 79 s (84 k-points, bands at 75 k-points) on 16 vCPUs (AMD EPYC), summing to 2.5 min.", "r²SCAN+U+SOC single point with band energies (48 atoms, 16 k-points, bands at 14 k-points): 87 s on 16 vCPUs (AMD EPYC).", "Together these used 16 vCPU-hours."]}}